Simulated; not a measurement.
{"formula": "MnIn2Cl2F2", "space_group": "C2/m", "property": "one free layer's structure and bands, and the energy to peel it off the crystal", "method": {"name": "r²SCAN+U+rVV10 (U = 1.7 eV on Mn), with HSE06 for the gap that is marked so", "program": "dft", "known_error": "Layers with moments or a Hubbard U are all but untested against measurement, and in our tests of r²SCAN+rVV10 on others its exfoliation energies lay within the wide scatter of measurements for three crystals and 35% under the one measurement for a fourth, the gaps of 11 monolayers were on average a fifth narrower than tunnelling spectra give on a substrate (which itself narrows them), and the ionisation energies of three dichalcogenides were within 0.15 eV of the usual values on a substrate, so that with the narrow gaps their affinities came out 0.4 to 0.6 eV too large, while wide-gap BN's ionisation energy was 1.5 eV too small. Those tests were all without HSE06."}, "notes": ["The gap is called direct or indirect in the zone of the layer's magnetic cell.", "Here k is in the reciprocal vectors of the layer's cell.", "The layer's gap and levels depend on the Hubbard U, and on the program: in our tests on three such layers, two programs' gaps differed by 0.03 to 0.5 eV.", "The layer's values leave out spin–orbit coupling.", "The free layer keeps the order of spins that it has within the crystal, and no other was tried.", "The shortest contact between the crystal's layers is Cl–Cl.", "The layer was relaxed with about 14 Å of vacuum between its images, keeping its symmetry, and wasn't tested for distortions or unstable vibrations. Its cell is converged to about 0.3% by its stress, with any steps made between relaxations in fixed cells.", "The space group and the ground state are the bulk crystal's, as are the sizes of the errors in the later notes, though their warnings about the method hold for the layer too.", "The remaining notes are on the crystal's structure and ground state.", "In our tests on five chlorides and bromides, the gap in r²SCAN with a U was up to 1.5 eV too narrow. We have tested no fluoride, whose gap may be several eV too narrow.", "r²SCAN+U+rVV10 can choose the wrong magnetic order, or give one to a crystal that really has none."], "caution": "Some of these results are doubtful; see the notes after them.", "structure": {"free_layer": {"layer_group_in_its_standard_setting": "c2/m11", "cell": {"a": 6.435, "b": 7.291, "gamma": 106.45}, "columns": ["element", "x", "y", "height_Å", "moment_within_its_sphere_μB"], "atoms": [["Mn", 0.0, 0.0, 0.0, 4.2], ["Mn", 0.0, 0.5, 0.0, -4.2], ["In", 0.4758, 0.3685, -1.829, 0.0], ["In", 0.4758, 0.8685, -1.829, 0.0], ["In", 0.5242, 0.1315, 1.829, 0.0], ["In", 0.5242, 0.6315, 1.829, 0.0], ["Cl", 0.9528, 0.2382, -1.732, 0.0], ["Cl", 0.9528, 0.7382, -1.732, 0.0], ["Cl", 0.0472, 0.2618, 1.732, 0.0], ["Cl", 0.0472, 0.7618, 1.732, 0.0], ["F", 0.3383, 0.0842, -0.327, 0.03], ["F", 0.3383, 0.5842, -0.327, -0.03], ["F", 0.6617, 0.4158, 0.327, -0.03], ["F", 0.6617, 0.9158, 0.327, 0.03]], "relaxed_in": "r²SCAN+U+rVV10 (U = 1.7 eV on Mn)"}, "bulk_crystal": {"cell": {"a": 12.344, "b": 3.646, "c": 7.002, "beta": 107.66}, "sites": [["Mn", "2a", 0, 0, 0], ["In", "4i", 0.2137, 0, 0.7242], ["Cl", "4i", 0.4818, 0, 0.7425], ["F", "4i", 0.1774, 0, 0.0509]], "relaxed_in": "r²SCAN+U+rVV10 (U = 1.7 eV on Mn)", "starting_structure": "a calculated one from the Alexandria database"}}, "values": {"exfoliation_energy_meV_per_Å2": 16.8, "exfoliation_energy_meV_per_atom": 54, "layer_band_gap_eV": 2.87, "layer_gap_is_direct": null, "layer_least_direct_gap_eV": 2.96, "layer_least_direct_gap_at": "a point near k = (0.25, −0.02)", "layer_band_gap_hse06_eV": 3.3, "layer_ionisation_energy_eV": 5.94, "layer_electron_affinity_eV": 3.07, "layer_magnetic_order": "antiferromagnetic", "layer_thickness_between_outermost_nuclei_Å": 3.66, "layer_strain_when_freed_percent": 0.0, "layer_spacing_in_the_crystal_Å": 6.67, "shortest_contact_between_layers_Å": 3.56}, "ground_state": {"method": "r²SCAN+U+rVV10", "program": "dft", "energy_above_hull_meV_per_atom": 28, "magnetic_order": "antiferromagnetic"}, "notes_on_the_results": {"notes": ["The layer's gap comes out indirect, with its valence top at a point near k = (0.29, −0.15) and its conduction bottom at a point near k = (0.24, 0.02), but by under 0.1 eV, too little for the method to settle.", "In HSE06, by the DFT code, at the same positions and without spin–orbit coupling, the layer's gap is 3.30 eV. The crystal's gap in HSE06 is 2.74 eV.", "The cell given is the layer's magnetic one, with 2 times the area of its chemical cell."]}, "run_times": {"this_property": ["r²SCAN+U+rVV10 single point, 10 runs (14 atoms, spin-polarised): from 4 s (16 k-points, cell with vacuum) to 18 s (4×4×4 k-mesh) on 16 vCPUs, summing to 2.0 min.", "r²SCAN+U+rVV10 relaxation in a fixed cell, 4 runs (14 atoms, 16 k-points, spin-polarised, cell with vacuum): from 8 s (4 steps) to 20 s (3 steps) on 16 vCPUs, summing to 51 s.", "r²SCAN+U+rVV10 single point with band energies, 3 runs (14 atoms, 16 k-points, spin-polarised, cell with vacuum): from 18 s (bands at 60 k-points) to 30 s (bands at 30 k-points) on 16 vCPUs, summing to 75 s.", "HSE06 single point with band energies (14 atoms, 12 k-points, bands at 3 k-points, spin-polarised, cell with vacuum): 76 s on 32 vCPUs (Intel Xeon).", "HSE06 single point with band energies (14 atoms, 36 k-points, bands at 3 k-points, spin-polarised): 46 s on 16 vCPUs (Intel Xeon).", "PBEsol+U single point, 2 runs (14 atoms, spin-polarised): 12 s (8 k-points) and 16 s (6 k-points, cell with vacuum) on 4 vCPUs (Intel Xeon).", "HSE06 single point (14 atoms, 12 k-points, spin-polarised, cell with vacuum): 37 s on 32 vCPUs (Intel Xeon).", "HSE06 single point (14 atoms, 36 k-points, spin-polarised): 19 s on 16 vCPUs (Intel Xeon).", "Together these used 2.4 vCPU-hours."]}}